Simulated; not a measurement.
{"property": "core-level binding energies and their shifts (XPS)", "surface": "Si(100)-(2×1), with one NH₂ and one H on each dimer, and every NH₂ on the same side of the row", "species": "CO (carbon monoxide), after a reaction on the surface. It has become CH2NO (with NH2 from the slab, bonded to the surface's Si). Within the slab 1 Si–N bond opened.", "structure_from": "r²SCAN+rVV10 in our DFT code relaxed it, after a search with a learned potential. That search was for the whole adsorbate and met this product on the way, so other products may lie lower, and the barrier to it wasn't calculated. In that functional it lies at -0.85 eV from the clean slab and the free adsorbate.", "series": ["Core levels of the products of the adsorption of light diatomic gases on Si(100)-(2×1), with one NH₂ and one H on each dimer, and every NH₂ on the same side of the row, changing the molecule", "Core levels of the products of the adsorption of CO on Si(100), changing how the surface is ended"], "slab": "The slab was cut from the bulk crystal, with 7 atomic layers and an H-capped back. The lowest 2 layers and their H are held. The top's arrangement is the lowest in DFT of several that annealing with the learned potential PET-MAD-S proposed. Here its cell has 56 Si, 28 H, 4 N, C and O in all, on 1.18 nm², which makes 0.85 of the added species per nm².", "definition": "A binding energy is the energy that takes one electron out of that atom's core shell, with the other electrons relaxed and the nuclei held, as in the main line of an X-ray photoelectron spectrum (XPS). It counts from the clean face's vacuum level, with the substrate's own lines held where they are on the clean face, as spectra are aligned in practice. A measured spectrum counts from the sample's Fermi level, and so lies several eV lower, so it's the distances between the lines here, the substrate's included, that compare with one. A shift is this line less the other, so that a positive one is a higher binding energy. Its initial-state part is the change in the depth of the shell's Kohn–Sham level without a hole, and its final-state part is the rest, which is negative where the hole is better screened. Satellites, multiplets and vibrations are left out.", "method": "Plane-wave PAW DFT in VASP 6.6.1, in r²SCAN, HSE06 and PBEsol, all on that one structure, with a cutoff of 450 eV, real-space projectors, Gaussian smearing of 0.05 eV, a shifted 2×2 mesh, and the Coulomb kernel cut off across the vacuum. The PAW files are Si_GW, H, N_GW, C and O. Each energy is the difference of two self-consistent total energies, with and without the hole (ΔSCF). The hole is spherical and has no spin, and the rest of the core is frozen. The runs have no spin. The electron leaves the slab. Our own classical correction turns the thin slab, with a hole in every cell, into a thick solid with one hole. It treats the hole as a charge in a layered dielectric (after Komsa and Pasquarello, Phys. Rev. Lett. 110, 095505, 2013), whose permittivity is the slab's own answer to a field in r²SCAN. With a hole the bands' fillings are held, with few or no empty bands, so VASP's warnings of too few bands and of their order are expected. The energy is minimised until a step gains under 3 meV, or for at most 16 steps (twice, if those still gain over 30), in PBEsol from the ground state's orbitals, and then in each other functional from the last one's. That aims at the state which grows out of the ground state, though where the hole pulls an empty level down, electrons can drift into it. HSE06 took one point of that mesh, plus r²SCAN's change from there to the whole mesh. Charges are Bader's, from critic2, and count the hole's own. They're only a rough guide to a shift, since a hole makes its atom's basin swell, and the border between two atoms of one element moves easily. So a species' gain of Bader electrons overstates what the hole draws from the slab, most of all where its atom is bonded to the surface. A bond here is a distance within about 0.4 Å of the sum of two covalent radii.", "scale": "The calculation gives only differences, so each functional is made to match one measured line of each element, which no shift depends on: C 1s at 290.84 eV in CH4 gas (as given by Wang and Chong, 2025); O 1s at 539.9 eV in H2O gas (as given by Ozaki et al., 2016); Si 2p3/2 at 107.1 eV in SiH4 gas (our estimate from the 107.3 eV that Ozaki et al., 2016 give for Si 2p, which we take for the doublet's centre); N 1s at 405.52 eV in NH3 gas (as given by Jana and Herbert, 2023).", "known_errors": "Our lab check was on bare and ended faces of Si, Ge, diamond and SiC, small organic molecules on Si and Ge, and bare III–V faces. r²SCAN missed 31 measured shifts between two lines of one element in one sample by 0.12 eV on average, or 25% of their mean size (HSE06 by 0.12 eV and PBEsol by 0.14 eV), and by 0.6 at most, and had the right sign in 24 of the 25 of 0.2 eV or more. It missed 6 distances between lines of unlike elements by 0.17 eV on average, or 0.06% (HSE06 by 0.16 eV and PBEsol by 0.24 eV), and by 0.3 at most. In a change of those from one species or surface to another it missed by 0.23 eV, or 25% of the changes' mean size. That met our own marks. On the molecules by which we chose the PAW files, r²SCAN's shifts differed on average from those of all-electron PySCF, whose whole core relaxes, by 0.05 eV for C (1%; 10 molecules; 0.03 eV in the final-state part alone), 0.03 eV for O (2%; 8 molecules; 0.05 eV in the final-state part alone), 0.18 eV for Si (7%; 6 molecules; 0.11 eV in the final-state part alone) and 0.04 eV for N (1%; 8 molecules; 0.02 eV in the final-state part alone). In tests on a few insulators and semiconductors, a line moved by 0.03 eV on average and 0.16 at most with the holes twice as far apart, at the same coverage (21 holes, in PBEsol); by 0.03 eV on average and 0.10 at most with a thicker slab (9 holes, in PBEsol); by 0.01 eV on average and 0.08 at most with a finer k-mesh (15 holes, in PBEsol); by 0.03 eV on average and 0.13 at most with a cutoff of 600 eV and exact projectors (9 holes, in r²SCAN). No shift of a surface species from a free molecule was checked against measurements, and such a one also has the error of the face's vacuum level. The lines are for this coverage, and include the field of the species in the other cells. In three PBEsol tests outside metals, a quarter of the coverage moved a line by 0.14 to 0.37 eV, or 14 to 27% of the species' change to the vacuum level. A line also depends on its structure: bonds 0.02 Å shorter moved one molecule's Hf 4f by 0.22 eV.", "substrate": {"about": "Its own lines are of a hole on one atom near the clean slab's middle, which is only 6 Å under its outermost atoms, moved by their initial-state shifts to the mean of that element's atoms there.", "binding_energy_eV": {"Si 2p3/2": {"r²SCAN": 103.25, "HSE06": 103.36, "PBEsol": 103.39}}, "standard_deviation_of_those_atoms'_levels_in_r²SCAN_eV": {"Si": 0.16}, "electronic_permittivity_in_the_slab's_middle_in_r²SCAN": 11.5, "change_of_the_vacuum_level_from_the_clean_face's_in_r²SCAN_eV": 0.17}, "lines": [{"line": "C 1s", "atom": "C1", "which_is": "C in CO, bonded to O, and to N and Si of the surface", "atoms_like_it_with_itself": 1, "bond_lengths_ang": {"O": [1.23], "surface N": [1.34], "surface Si": [1.94]}, "height_over_the_clean_face's_outermost_heavy_atom_ang": 0.2, "doubt": "Its energy was slow to settle, probably as electrons drifted into a level that the hole pulls down. So every functional's value may include some or all of that transfer, and a measured line may be split, or lie higher. ", "binding_energy_eV": {"r²SCAN": 291.01, "HSE06": 291.23, "PBEsol": 290.96}, "shifts": [{"from": "free CO's C bonded to O", "eV": {"r²SCAN": -5.33, "HSE06": -5.28, "PBEsol": -5.43}, "initial-state_part_in_r²SCAN_eV": -0.62, "final-state_part_in_r²SCAN_eV": -4.71}], "in_r²SCAN": {"bader_charge_without_and_with_the_hole_e": [0.91, 0.02], "species'_gain_of_bader_electrons_with_the_hole": 1.16, "correction_for_the_hole's_images_already_included_eV": 2.66}}, {"line": "O 1s", "atom": "O2", "which_is": "O in CO, bonded to C", "atoms_like_it_with_itself": 1, "bond_lengths_ang": {"C": [1.23]}, "hydrogen_bonds": ["accepted from N, 2.02 Å from the H"], "height_over_the_clean_face's_outermost_heavy_atom_ang": 0.7, "doubt": "Its energy was slow to settle, probably as electrons drifted into a level that the hole pulls down. So every functional's value may include some or all of that transfer, and a measured line may be split, or lie higher. ", "binding_energy_eV": {"r²SCAN": 534.96, "HSE06": 534.92, "PBEsol": 535.03}, "shifts": [{"from": "free CO's O bonded to C", "eV": {"r²SCAN": -7.69, "HSE06": -7.68, "PBEsol": -7.71}, "initial-state_part_in_r²SCAN_eV": -3.78, "final-state_part_in_r²SCAN_eV": -3.91}], "in_r²SCAN": {"bader_charge_without_and_with_the_hole_e": [-1.21, -0.71], "species'_gain_of_bader_electrons_with_the_hole": 0.54, "correction_for_the_hole's_images_already_included_eV": 2.75}}, {"line": "Si 2p3/2", "atom": "Si3", "which_is": "surface Si bonded to 3 Si, and to C of the species", "atoms_like_it_with_itself": 1, "bond_lengths_ang": {"Si": [2.36, 2.36, 2.41], "species C": [1.94]}, "height_over_the_clean_face's_outermost_heavy_atom_ang": -1.7, "binding_energy_eV": {"r²SCAN": 103.57, "HSE06": 103.7, "PBEsol": 103.67}, "shifts": [{"from": "the substrate's own line", "eV": {"r²SCAN": 0.33, "HSE06": 0.34, "PBEsol": 0.28}, "initial-state_part_in_r²SCAN_eV": 0.13, "final-state_part_in_r²SCAN_eV": 0.2}], "in_r²SCAN": {"bader_charge_without_and_with_the_hole_e": [0.54, -0.76], "correction_for_the_hole's_images_already_included_eV": 2.41}}, {"line": "N 1s", "atom": "N4", "which_is": "surface N bonded to 2 H, and to C of the species", "atoms_like_it_with_itself": 1, "bond_lengths_ang": {"H": [1.01, 1.02], "species C": [1.34]}, "hydrogen_bonds": ["donated to N, 2.01 Å from the H"], "height_over_the_clean_face's_outermost_heavy_atom_ang": 0.9, "binding_energy_eV": {"r²SCAN": 403.54, "HSE06": 403.56, "PBEsol": 403.51}, "in_r²SCAN": {"bader_charge_without_and_with_the_hole_e": [-1.36, -1.35], "correction_for_the_hole's_images_already_included_eV": 2.82}}], "agreement_of_the_functionals": {"shifts_whose_sign_they_agree_on": 3, "shifts_whose_sign_they_disagree_on": 0, "their_mean_span": "0.08 eV, or 2% of the shifts' mean size"}, "clean_face's_top_atoms'_binding_energies_in_r²SCAN_eV": ["N bonded to 2 H and Si, 0.0 Å deep: 402.50", "Si bonded to N and 3 Si, 1.7 Å deep: 103.94", "Si bonded to H and 3 Si, 1.7 Å deep: 103.53", "Si bonded to 4 Si, 2.9 Å deep: 103.11"], "structure": {"about": "In Å, with z along the outward normal. The atoms with lines are numbered, and the rest of the species and the slab's nearest atoms follow.", "cell_ang": [[10.872, 0.0, 0.0], [0.0, 10.872, 0.0], [0.0, 0.0, 23.0]], "atoms": ["C1 0.00 0.00 0.00", "O2 0.82 0.77 0.50", "Si3 0.19 -0.43 -1.88", "N4 -0.97 -0.59 0.72", "H -0.98 -0.42 1.71", "H -1.59 -1.31 0.34", "H 2.06 2.36 0.35", "Si -1.62 -1.35 -3.09", "Si 1.12 1.39 -3.06", "Si 1.89 -2.13 -1.90", "N 2.64 2.96 -0.22", "N -2.97 -2.64 -0.24", "H -3.74 -1.98 -0.20", "H 2.25 -2.50 -0.50", "Si 2.39 0.10 -4.57", "Si 2.91 2.36 -1.83", "Si -0.33 -2.63 -4.58", "H 2.32 3.91 -0.16"]}, "run_times": ["the ground state of a slab in VASP, in PBEsol and then r²SCAN, with its answer to a field (90 atoms): 778 s on 16 vCPUs (AMD EPYC).", "the ground state of a slab in VASP, in PBEsol and then r²SCAN and then HSE06 (90 atoms): 634 s on 16 vCPUs (AMD EPYC).", "a core hole of a slab in VASP, in PBEsol and then r²SCAN, 4 runs (90 atoms): 215 to 425 s each on 16 vCPUs (AMD EPYC, Intel Xeon).", "a core hole of a slab in VASP, in PBEsol and then r²SCAN and then HSE06, 4 runs (90 atoms): 364 to 452 s each on 16 vCPUs (AMD EPYC, Intel Xeon)."]}